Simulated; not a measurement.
{"formula": "LaV3O9", "space_group": "P2_1/m", "property": "point defect", "of": {"defect": "interstitial La"}, "method": {"name": "HSE06 supercell at one k-point, with the atoms held where r²SCAN left them after a search in PBEsol, and corrected for its size", "program": "VASP 6.6.1, with our DFT code for the band gap and the permittivities, and pydefect 0.10.1 for the correction", "known_error": "This sort of defect wasn't checked systematically, but donors' levels deeper than 0.1 eV were 0.3 eV from measured ones on average, and anion vacancies' 0.5 eV."}, "notes": ["Charges from +3 to −1 were calculated, in a supercell of 78 atoms whose images lie 9.5 Å apart. There, at one mean-value k-point, away from Γ, VASP relaxed 14 defect structures with PBEsol, and then, with r²SCAN, the best at each charge that the defect held. A relaxation stops, often at its first step in the second functional, once it is predicted to gain under 4 meV more in the first or 8 meV in the second, and that gain is counted. One that runs out of steps may have up to 50 meV left. The size correction (after Kumagai and Oba) uses a static permittivity of 10 to 20 by axis.", "Where La has a partly filled d or f shell, its levels are less sure, since its structures and spins are r²SCAN's, and a hybrid too can misplace such a shell.", "Each charge's spin was chosen in PBEsol, at a k-point that splits degenerate levels, so a higher one may be the true one. Only its likeliest places were calculated, so a lower one may have been missed. Only the nearest neighbours are listed, so longer bonds may be left out.", "In such a compound of V, HSE06's gap may be too wide as well as too narrow, and the levels' depths err with it.", "The remaining notes are on the crystal's structure and ground state.", "In our tests on thirteen oxides of pentavalent V, the gap in r²SCAN was from 13% narrower than the measured one to 30% wider, and more often wider."], "caution": "Some of these results are doubtful; see the notes after them.", "values": {"host_band_gap_eV": 4.2, "stable_charges": [3, 0], "transition_levels": [{"charges": "+3/0", "above_valence_band_eV": 2.84, "below_conduction_band_eV": 1.36}]}, "structure": {"cell": {"a": 4.974, "b": 9.489, "c": 7.44, "beta": 100.25}, "sites": [["La", "2e", 0.0784, 0.25, 0.0009], ["V", "2e", 0.7358, 0.25, 0.3487], ["V", "4f", 0.4441, 0.5725, 0.3011], ["O", "2e", 0.0654, 0.25, 0.3532], ["O", "2e", 0.6141, 0.25, 0.125], ["O", "2e", 0.7165, 0.25, 0.723], ["O", "4f", 0.2227, 0.0089, 0.1442], ["O", "4f", 0.2817, 0.1096, 0.7815], ["O", "4f", 0.3883, 0.5926, 0.5598]], "relaxed_in": "r²SCAN", "starting_structure": "a calculated one from the Materials Project"}, "ground_state": {"method": "r²SCAN", "program": "our DFT code", "energy_above_hull_meV_per_atom": 14, "magnetic_order": "none"}, "notes_on_the_results": {"notes": ["VASP then ran HSE06 on four of the defect's structures and on the perfect cell, with the atoms held. Those are the states that were stable in r²SCAN or might become so, and the hybrid hasn't tested any other charge. The valence-band top is the perfect cell's highest level, moved by r²SCAN's step from its k-point to the true top, and the gap of 4.2 eV is HSE06's by our DFT code.", "As the Fermi level rises through the gap, the defect's charge goes from +3 to 0. (+3/0) lies 2.84 eV above the valence-band top and 1.36 eV below the conduction-band bottom. It takes more than one electron at once (negative U), and there the charge +2 lies 0.12 eV higher and +1 lies 0.15 eV higher. No negative state was found to be stable in the gap.", "Counting from the valence-band top, the study from r²SCAN's energies, in the same gap, has (+3/+2) at 2.68 eV; (+2/+1) at 2.97 eV; (+1/0) at 3.07 eV. Not all of that study's levels are settled.", "At a charge of +3, it has 8 O at 2.40 to 2.61 Å. At a charge of 0, with three unpaired electrons and 79% of the atoms' spin on three V, it has 8 O at 2.37 to 2.59 Å.", "At a charge of +2, HSE06 leaves a force of 2.8 eV/Å, net of any in the perfect cell, on an atom of a localised state that misses being stable by 0.12 eV, so that state might gain up to some tenths of an eV by relaxing."]}, "run_times": {"this_property": ["Our DFT code, r²SCAN single point (26 atoms, 24 k-points): 10 s on 4 vCPUs (AMD EPYC).", "Our DFT code, HSE06 single point with band energies (26 atoms, 24 k-points, bands at 3 k-points): 2.2 min on 16 vCPUs (AMD EPYC).", "Our DFT code, r²SCAN single point with band energies (26 atoms, 63 k-points, bands at 4 k-points): 9 s on 16 vCPUs (AMD EPYC).", "Our DFT code, r²SCAN DFPT Γ-point phonons, permittivity and Born charges with their ground state (26 atoms, 48 k-points, further k-points of its own for the field's response): 98 s on 16 vCPUs (AMD EPYC).", "pydefect, finite-size charge corrections, 18 runs: 1 to 3 s each on 4 vCPUs (AMD EPYC), summing to 43 s.", "Its runs, timed or not, include those on the perfect crystal, and the semilocal search for the defect's structures."]}}